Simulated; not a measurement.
{"formula": "AgAlP2S6", "space_group": "C2", "property": "infrared spectrum", "method": {"name": "r²SCAN+rVV10, from the harmonic vibrations at Γ and the Born charges, with the response to a field in r²SCAN", "program": "dft", "known_error": "In our tests of r²SCAN on 200 measured infrared and Raman lines of 41 crystals, half of the frequencies were within 1.6% and nine in ten within 7%, soft ones worst, but no intensity was compared with a measurement."}, "notes": ["By symmetry, the optical modes are 13A + 14B, seen in both Raman and infrared spectra.", "Only a few kinds of bond are examined in naming a mode's motion, so it may also stretch others.", "The lines are at their harmonic, transverse frequencies. Stability away from Γ wasn't calculated. Intensities are areas, averaged over directions and for a mole of the formula as it's written. A relative one has the largest as 100. Brackets give the direction of the field that is absorbed. Only the main shares of the kinetic energy are given.", "The remaining notes are on the crystal's structure and ground state.", "r²SCAN+rVV10 puts Cu's and Ag's filled d levels too high, so such a compound's gap is typically 0.6 to 1.1 eV too narrow, and can close."], "caution": "Some of these results are doubtful; see the notes after them.", "structure": {"cell": {"a": 6.016, "b": 10.429, "c": 6.762, "beta": 106.75}, "sites": [["Ag", "2a", 0, 0, 0], ["Al", "2a", 0, 0.666, 0], ["P", "4c", 0.0554, 0.3334, 0.1697], ["S", "4c", 0.2134, 0.506, 0.2516], ["S", "4c", 0.2265, 0.6803, 0.7514], ["S", "4c", 0.2549, 0.8131, 0.249]], "relaxed_in": "r²SCAN+rVV10", "starting_structure": "a calculated one, made by putting other elements into a structure from the Materials Project or the Crystallography Open Database and relaxing it with the learned potential PET-OMat"}, "values": {"infrared_active_lines": 27, "strongest_line_cm-1": 558, "its_intensity_km_per_mol": 524, "total_intensity_km_per_mol": 3622, "highest_polar_longitudinal_frequency_cm-1": 584, "lines": [{"frequency_cm-1": 41, "symmetry": "B (⊥ b)", "relative_intensity": 0, "raman_active": true, "kinetic_energy": "Ag 66%, S 21%"}, {"frequency_cm-1": 70, "symmetry": "B (⊥ b)", "relative_intensity": 3, "raman_active": true, "kinetic_energy": "Ag 66%, S 23%"}, {"frequency_cm-1": 72, "symmetry": "A (∥ b)", "relative_intensity": 3, "raman_active": true, "kinetic_energy": "Ag 67%, S 23%"}, {"frequency_cm-1": 114, "symmetry": "B (⊥ b)", "relative_intensity": 4, "raman_active": true, "kinetic_energy": "S 86%"}, {"frequency_cm-1": 114, "symmetry": "A (∥ b)", "relative_intensity": 3, "raman_active": true, "kinetic_energy": "S 87%"}, {"frequency_cm-1": 165, "symmetry": "B (⊥ b)", "relative_intensity": 1, "raman_active": true, "kinetic_energy": "S 70%"}, {"frequency_cm-1": 183, "symmetry": "B (⊥ b)", "relative_intensity": 35, "raman_active": true, "kinetic_energy": "S 92%"}, {"frequency_cm-1": 187, "symmetry": "A (∥ b)", "relative_intensity": 37, "raman_active": true, "kinetic_energy": "S 92%"}, {"frequency_cm-1": 202, "symmetry": "A (∥ b)", "relative_intensity": 3, "raman_active": true, "kinetic_energy": "S 99%"}, {"frequency_cm-1": 206, "symmetry": "B (⊥ b)", "relative_intensity": 0, "raman_active": true, "kinetic_energy": "S 42%, P 35%, Al 21%"}, {"frequency_cm-1": 220, "symmetry": "B (⊥ b)", "relative_intensity": 7, "raman_active": true, "kinetic_energy": "S 81%"}, {"frequency_cm-1": 221, "symmetry": "A (∥ b)", "relative_intensity": 9, "raman_active": true, "kinetic_energy": "S 78%"}, {"frequency_cm-1": 239, "symmetry": "B (⊥ b)", "relative_intensity": 23, "raman_active": true, "kinetic_energy": "S 46%, Al 41%"}, {"frequency_cm-1": 239, "symmetry": "A (∥ b)", "relative_intensity": 23, "raman_active": true, "kinetic_energy": "S 47%, Al 40%"}, {"frequency_cm-1": 269, "symmetry": "A (∥ b)", "relative_intensity": 3, "raman_active": true, "kinetic_energy": "S 95%"}, {"frequency_cm-1": 269, "symmetry": "B (⊥ b)", "relative_intensity": 32, "raman_active": true, "kinetic_energy": "S 77%, P 16%"}, {"frequency_cm-1": 272, "symmetry": "A (∥ b)", "relative_intensity": 28, "raman_active": true, "kinetic_energy": "S 79%, P 15%"}, {"frequency_cm-1": 291, "symmetry": "A (∥ b)", "relative_intensity": 69, "raman_active": true, "kinetic_energy": "S 72%, Al 22%"}, {"frequency_cm-1": 293, "symmetry": "B (⊥ b)", "relative_intensity": 74, "raman_active": true, "kinetic_energy": "S 71%, Al 24%"}, {"frequency_cm-1": 374, "symmetry": "B (⊥ b)", "relative_intensity": 24, "raman_active": true, "kinetic_energy": "S 56%, Al 42%"}, {"frequency_cm-1": 377, "symmetry": "A (∥ b)", "relative_intensity": 0, "raman_active": true, "kinetic_energy": "S 86%"}, {"frequency_cm-1": 453, "symmetry": "B (⊥ b)", "relative_intensity": 23, "raman_active": true, "kinetic_energy": "S 61%, P 29%"}, {"frequency_cm-1": 552, "symmetry": "A (∥ b)", "relative_intensity": 38, "raman_active": true, "kinetic_energy": "P 62%, S 38%", "motion": "stretches P–S"}, {"frequency_cm-1": 552, "symmetry": "B (⊥ b)", "relative_intensity": 89, "raman_active": true, "kinetic_energy": "P 61%, S 39%", "motion": "stretches P–S"}, {"frequency_cm-1": 557, "symmetry": "B (⊥ b)", "relative_intensity": 53, "raman_active": true, "kinetic_energy": "P 62%, S 36%", "motion": "stretches P–S"}, {"frequency_cm-1": 558, "symmetry": "A (∥ b)", "relative_intensity": 100, "raman_active": true, "kinetic_energy": "P 62%, S 36%", "motion": "stretches P–S"}, {"frequency_cm-1": 561, "symmetry": "A (∥ b)", "relative_intensity": 7, "raman_active": true, "kinetic_energy": "P 81%, S 19%"}]}, "ground_state": {"method": "r²SCAN+rVV10", "program": "dft", "energy_above_hull_meV_per_atom": 0, "magnetic_order": "none"}, "notes_on_the_results": {"notes": ["The second strongest line, at 552 cm⁻¹, is 89% as strong as the strongest, so a small error could make them change places.", "The Born charges, as means over directions and each element's atoms, are 1.19 for Ag, 3.06 for Al, 2.20 for P and −1.44 for S. A line's dipole needn't follow from the mean Born charges, since their principal values run from 0.74 to 1.42 for Ag, from 1.81 to 3.69 for Al, from 0.80 to 2.91 for P and from −2.26 to −0.63 for S."]}, "run_times": {"this_property": ["r²SCAN+rVV10 finite-difference Γ-point phonons with their ground state (10 atoms, 100 k-points): 81 s on 16 vCPUs (AMD EPYC).", "r²SCAN DFPT permittivity and Born charges with their ground state (10 atoms, 100 k-points, further k-points of its own for the field's response): 20 s on 16 vCPUs (AMD EPYC).", "Together these used 27 vCPU-minutes."]}}